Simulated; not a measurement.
{"step": "O–H → bare O + H on a nearby anion", "site": "a dangling bond on O, backed by two Hf", "place": "1.2 Å into the amorphous HfO₂ from interface 2, monolayer WSe₂ over amorphous HfO₂", "stack": "amorphous HfO₂ on monolayer WSe₂", "series": ["the step X–H → bare X + H on a nearby anion (X is the site's own atom), at the dangling bonds in a stack of amorphous HfO₂ on monolayer WSe₂"], "model": "The clean cell has 210 atoms and is 13.2 × 11.4 Å in the plane. It repeats 6 Å of monolayer WSe₂ and 14 Å of amorphous HfO₂, with no vacuum. The periodic stack alternates unstrained monolayer WSe₂ with amorphous HfO₂, whose outermost O atoms are 12 Å apart, across van der Waals gaps. Two Se atoms have weak bonds, of 3.2 and 3.3 Å, to exposed Hf. The oxide's faces have 2.7 hydroxyl groups per nm². The oxide was melted and quenched alone, between flat walls, on the learned potential NEP89, and then annealed on the learned potential PET-MAD, while a restraint kept the film from polarising along the normal. This one was chosen from 8 that r²SCAN+rVV10 relaxed, by their energies, gaps, built-in fields and odd coordinations. r²SCAN+rVV10 aged it by keeping whichever of 126 local disturbances lowered it, and relaxed its atoms and its period. It is one model of many possible local structures.", "method": "Plane-wave PAW DFT in our DFT code, with waves that fade out about a cutoff of 510 eV and end at 561, the one k-point (¼, ¼, ¼) and 0.01 eV of Gaussian smearing. A model of springs sketched routes for this step, with its possible partners and the sides from which they meet. A learned potential followed those, and proposed 4 routes. The meta-GGA r²SCAN took a single point at each one's top, and relaxed the ends of the lowest 3, with all atoms free in a fixed lattice. It ran a climbing-image nudged elastic band of five inner images on 1 of them. The screened hybrid HSE06 then relaxed that route's ends and band again. The values in the double range-separated hybrid HISS are single points on HSE06's structures. The values in the GGA RPBE are single points on r²SCAN's structures. In this stack r²SCAN has rVV10 and HSE06 has D3(BJ), and the others have no dispersion. The periodic images of each stage's fitted dipole are removed by this study's own model of layered dielectrics. In the model that corrects for periodic images, the sheet has its bulk crystal's permittivities over one layer's spacing, and a further 0.6 Å of vacuum, with smoothed edges, parts it from the insulator on each side. That width was fitted to the far atoms' potentials in 58 charged states of such stacks with glasses, and in five with h-BN. Every functional's start, top and end were solved with a search for lower electronic states. This is one step at one site of one model, and another mechanism can be lower. The energies have no vibrations, tunnelling or temperature.", "known_errors": "Against 10 measured activation energies of H₂'s reaction with dangling bonds and of the H's loss, with zero-point terms, HSE06 was 0.35 eV off on average (16% of their size). That missed our marks, but beat predicting no change between like cases. The others' mean misses were: HISS 0.36 eV (17%), r²SCAN 0.39 eV (18%). At the Si and Ge of a channel, its barriers counted from H₂ in the gas were on average 0.33 eV too low (21%), and its energies to free an H atom 0.48 eV too high (18%). Some of the measured barriers count from H₂ dissolved in the oxide, which could move that first error by 0.1 eV (6%) either way. Those are all in Si, SiGe, SiC or SiO₂, and no other material's, passivant's or step's energy was checked. In 162 cases drawn at random, a wider search from another seed found a top over 0.1 eV lower in r²SCAN for 11, by up to 1.05 eV (65% of its barrier). In 124 cases, VASP's r²SCAN barrier on the same structures differed by 0.01 eV on average (0.9%).", "notes": ["In HSE06 an atom over 5 Å away moves by over 0.4 Å between the ends, so the energies may include a change in the stack itself.", "The two paths differ in whether Hf51–O122, Hf80–O163 and Hf54–O148 change, so some of the functionals' spread may come from that."], "conventions": "The reaction energy is the end's less the start's. Each is this route's own local minimum, with the reactants or the products side by side, and their lowest form can lie well under it. Atoms keep their numbers in the clean stack, but for added ones and the site's own H, which follow those, and z runs across the layers. Each near atom is given in one periodic image, so a bond may cross the cell's edge. An IAO charge is an atom's charge in our DFT code's intrinsic atomic orbitals.", "bonds_in_HSE06": {"broken": ["Hf51–O122", "Hf59–O124", "Hf62–O178", "Hf80–O163", "O201–H211"], "formed": ["Hf59–O190", "Hf91–O163", "O124–H211"]}, "barrier_eV": {"HSE06": 0.39, "HISS": 0.43, "r²SCAN": 0.41, "RPBE": 0.42}, "reverse_barrier_eV": {"HSE06": 0.22, "HISS": 0.26, "r²SCAN": 0.2, "RPBE": 0.18}, "reaction_energy_eV": {"HSE06": 0.16, "HISS": 0.17, "r²SCAN": 0.22, "RPBE": 0.23}, "agreement_of_the_functionals": {"spread_of_the_barrier": "0.04 eV, or 10% of HSE06's barrier", "all_give_the_reaction_energy_one_sign": true}, "paths": {"HSE06": {"distance_along_it_angstrom": [0.0, 0.93, 1.61, 2.5, 3.33, 4.2, 4.96], "uncorrected_energy_eV": [0.0, 0.03, 0.05, 0.08, 0.15, 0.39, 0.17], "lengths_angstrom": {"Hf51–O122": [2.36, 2.5, 2.73, 2.62, 2.66, 2.54, 2.84], "Hf59–O124": [2.15, 2.17, 2.22, 2.77, 3.05, 3.14, 3.19], "Hf59–O190": [3.32, 3.17, 2.82, 2.21, 2.15, 2.12, 2.12], "Hf62–O178": [2.28, 2.82, 3.11, 3.13, 3.03, 2.97, 3.05], "Hf80–O163": [2.36, 2.7, 2.81, 2.84, 2.85, 2.85, 2.87], "Hf91–O163": [3.08, 2.58, 2.39, 2.4, 2.39, 2.42, 2.36], "O124–H211": [2.75, 2.75, 2.7, 2.59, 1.98, 1.23, 0.98], "O201–H211": [0.96, 0.96, 0.96, 0.96, 0.97, 1.2, 1.78]}}, "r²SCAN": {"distance_along_it_angstrom": [0.0, 0.87, 1.57, 2.37, 3.01, 3.78, 4.38], "uncorrected_energy_eV": [0.0, 0.04, 0.11, 0.12, 0.19, 0.41, 0.22], "lengths_angstrom": {"Hf54–O148": [2.52, 2.54, 2.7, 2.99, 3.04, 3.02, 2.89], "Hf59–O124": [2.17, 2.18, 2.36, 2.88, 3.08, 3.15, 3.2], "Hf59–O190": [3.32, 3.14, 2.53, 2.2, 2.16, 2.13, 2.13], "Hf62–O178": [2.34, 2.84, 3.08, 2.99, 2.91, 2.89, 2.94], "Hf91–O163": [3.02, 2.55, 2.46, 2.51, 2.51, 2.49, 2.46], "O124–H211": [2.74, 2.73, 2.65, 2.42, 1.93, 1.24, 0.99], "O201–H211": [0.97, 0.97, 0.97, 0.97, 0.98, 1.2, 1.78]}}}, "hydrogen's_vibrations_in_r²SCAN": {"moving_atoms_with_all_others_held": ["H211"], "harmonic_modes_per_cm": {"start": [517, 793, 3601], "top": ["763i", 1192, 1467], "end": [634, 1042, 3211]}, "zero_point_energy_to_add_eV": {"barrier": {"H": -0.14, "D": -0.099}, "reverse_barrier": {"H": -0.138, "D": -0.098}, "reaction_energy": {"H": -0.001, "D": -0.001}}}, "rates": {"about": "Estimates as (kT/h) exp(−barrier/kT), with any zero-point term above, and with no entropy or tunnelling. They are for atoms that already lie as at that end, so the supply of a reactant isn't in them. A barrier under 0.15 eV has none, nor has a path with no top between its ends, or an end that is held or that lies over a dip. The isotope ratio is from the harmonic partition functions of the modes above. An error of 0.1 eV is a factor of 18 at 125 °C, and of 6 at 400 °C.", "forward at 125 °C": {"log10_per_second": {"HSE06": 9.8, "HISS": 9.2, "r²SCAN": 9.5, "RPBE": 9.4}, "spread_in_decades": 0.6, "rate_over_that_with_D_for_every_moving_H": 3.9}, "forward at 400 °C": {"log10_per_second": {"HSE06": 11.3, "HISS": 11.0, "r²SCAN": 11.1, "RPBE": 11.1}, "spread_in_decades": 0.3, "rate_over_that_with_D_for_every_moving_H": 2.5}}, "electrons_in_HSE06": {"gap of monolayer WSe₂, eV": 1.75, "start": {"iao_charges": {"H211": 0.38, "O201": -0.76, "O124": -0.8}}, "top": {"iao_charges": {"H211": 0.35, "O201": -0.8, "O124": -0.78}}, "end": {"iao_charges": {"H211": 0.38, "O201": -0.79, "O124": -0.77}}}, "ends_in_HSE06": {"start": [{"atom": "H211", "bonds_angstrom": {"O201": 0.962}}, {"atom": "O201", "bonds_angstrom": {"H211": 0.962, "Hf59": 2.125, "Hf76": 2.169}, "bond_angles_degrees": [108.7, 118.9, 119.1]}, {"atom": "O124", "bonds_angstrom": {"Hf50": 2.015, "Hf59": 2.154, "Hf56": 2.186}, "bond_angles_degrees": [104.1, 118.4, 133.0]}], "end": [{"atom": "H211", "bonds_angstrom": {"O124": 0.979}}, {"atom": "O201", "bonds_angstrom": {"Hf59": 1.992, "Hf76": 2.019}, "bond_angles_degrees": [109.3]}, {"atom": "O124", "bonds_angstrom": {"H211": 0.979, "Hf50": 2.061, "Hf56": 2.18}, "bond_angles_degrees": [107.7, 124.0, 128.0]}]}, "near_atoms_in_HSE06_angstrom": {"start": {"H211": [1.01, -0.72, 1.0], "O201": [1.53, -0.14, 0.43], "O124": [-1.01, 0.43, -0.47], "Hf59": [0.7, 1.71, -0.18], "Hf50": [-1.27, -1.33, -1.43], "O191": [0.66, -1.87, -1.62], "O154": [-1.0, 2.77, 0.41], "Hf76": [2.62, -1.0, -1.23], "O105": [0.49, 2.16, -2.06], "Hf56": [-2.72, 1.77, -0.27], "O160": [-2.24, -2.14, 0.15], "Se22": [-0.47, -1.18, 3.17], "O137": [2.72, 1.1, -1.41], "Se37": [1.2, 1.7, 3.17], "O153": [-1.21, -0.85, -3.42], "O129": [-2.26, 2.38, -2.09], "O146": [-3.83, 0.25, 0.64], "O147": [-3.23, -0.76, -1.98], "O164": [2.49, -3.04, -0.51], "O190": [3.81, 2.7, 0.4], "O104": [4.44, -0.61, -0.35], "Se34": [2.87, -1.19, 3.18], "O178": [5.49, 3.27, -1.71], "Hf62": [6.08, 4.68, -3.42], "O163": [-4.29, -2.59, -7.39], "Hf80": [-5.12, -0.38, -7.49], "Hf91": [-5.79, -5.17, -6.67], "O122": [-4.65, 4.67, 9.82], "Hf51": [6.39, 4.93, -9.4]}, "top, those over 0.1 Å from the start": {"H211": [0.0, 0.0, 0.0], "O201": [1.18, -0.01, 0.17], "O124": [-1.15, 0.14, -0.41], "Hf59": [1.36, 2.0, -0.18], "Hf50": [-1.38, -1.5, -1.52], "O191": [0.59, -1.97, -1.67], "O154": [-0.79, 2.61, 0.38], "Hf76": [2.45, -1.01, -1.2], "O105": [0.62, 2.22, -2.01], "Hf56": [-2.61, 1.67, -0.21], "O160": [-2.33, -2.26, 0.13], "O137": [2.85, 1.07, -1.52], "O164": [2.47, -3.1, -0.59], "O190": [3.35, 2.52, 0.36], "O104": [4.31, -0.68, -0.27], "O178": [5.28, 3.24, -1.27], "Hf62": [6.18, 4.8, -3.64], "O163": [-4.4, -2.99, -7.37], "Hf80": [-5.15, -0.24, -7.53], "Hf91": [-5.71, -4.92, -6.75], "O122": [-4.53, 4.63, 9.7]}, "end, those over 0.1 Å from the start": {"H211": [-0.43, 0.08, 0.14], "O201": [1.35, -0.01, 0.24], "O124": [-1.24, 0.15, -0.4], "Hf59": [1.39, 1.93, -0.17], "Hf50": [-1.36, -1.55, -1.55], "O191": [0.6, -1.97, -1.66], "O154": [-0.85, 2.61, 0.37], "Hf76": [2.46, -1.0, -1.13], "O105": [0.61, 2.17, -2.0], "O160": [-2.3, -2.26, 0.13], "O137": [2.88, 1.07, -1.54], "O129": [-2.28, 2.27, -2.07], "O190": [3.35, 2.5, 0.38], "O104": [4.35, -0.68, -0.27], "O178": [5.26, 3.26, -1.26], "Hf62": [6.2, 4.85, -3.69], "O163": [-4.41, -3.02, -7.37], "Hf80": [-5.17, -0.25, -7.53], "Hf91": [-5.71, -4.88, -6.75], "O122": [-4.36, 4.59, 9.6], "Hf51": [6.29, 4.91, -9.31]}}, "other_routes_in_r²SCAN": ["Its end relaxed to the start's bonds, or most of the way."], "run_times": ["r²SCAN relaxation in our DFT code (210 atoms): 117 s on 16 vCPUs (AMD EPYC).", "r²SCAN single point with a search for lower states in our DFT code, 4 runs (210 atoms): 329 to 635 s each on 32 vCPUs (AMD EPYC, AMD EPYC 9755).", "sketches of the reaction's routes from a model of springs: 4 s on 2 vCPUs (AMD EPYC).", "searches for saddles and their ends with a learned potential, and not DFT (210 atoms): 11 s on one shared H100.", "r²SCAN single point in our DFT code, 4 runs (210 atoms): 92 to 133 s each on 16 vCPUs (AMD EPYC, Intel Xeon).", "r²SCAN relaxation of a reaction's end in our DFT code, 6 runs (210 atoms): 215 to 399 s each on 16 vCPUs (AMD EPYC, Intel Xeon).", "r²SCAN elastic band in our DFT code (210 atoms): 56 s on one H100.", "HSE06 relaxation in our DFT code (210 atoms): 37 s on one H200.", "HSE06 single point with a search for lower states in our DFT code (210 atoms): 66 s on one H200.", "HSE06 relaxation of a reaction's end in our DFT code, 2 runs (210 atoms): 22 to 32 s each on one H100.", "HSE06 elastic band in our DFT code (210 atoms): 135 s on one H100.", "HSE06 single point with a search for lower states in our DFT code, 3 runs (210 atoms): 72 to 86 s each on one H100.", "HISS single point with a search for lower states in our DFT code, 3 runs (210 atoms): 108 to 113 s each on one H100.", "HISS single point with a search for lower states in our DFT code (210 atoms): 122 s on one H200.", "RPBE single point with a search for lower states in our DFT code, 3 runs (210 atoms): 128 to 270 s each on 32 vCPUs (Intel Xeon).", "RPBE single point with a search for lower states in our DFT code (210 atoms): 14 s on one H100.", "r²SCAN displacements of hydrogen in our DFT code, 3 runs (210 atoms): 320 to 419 s each on 16 vCPUs (AMD EPYC)."]}